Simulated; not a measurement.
{"formula": "Ti0.5Re0.5", "space_group": "P6_3/mmc", "property": "random alloy", "of": {"alloy": "Ti1-xRex", "x": 0.5}, "method": {"name": "r²SCAN on a special quasirandom cell of 60 atoms, at 0 K and without the entropy of mixing", "program": "The DFT code, and icet 4.0 for the arrangement", "known_error": "In our tests on six alloys of two metals, the mixing energy missed the measured or fitted one by 17 meV per atom on average, and by 48 in Cu–Au."}, "notes": ["Neither end member was found to have moments, and the cell was calculated without spin.", "The distances are means over each shared site's 12 nearest atoms in the structure that is given, and leave out any bond that the cell has formed since.", "The formation energy is relative to ω-Ti (lower in r²SCAN than its usual form) and hcp Re."], "caution": "Some of these results are doubtful; see the notes after them.", "structure": {"cell": {"a": 2.852, "c": 4.416}, "sites": [[{"Ti": 0.5, "Re": 0.5}, "2c", "1/3", "2/3", 0.25]], "relaxed_in": "r²SCAN", "starting_structure": "one between the relaxed Ti and Re, both begun in the structure of Ti, which is a measured one from the Crystallography Open Database"}, "values": {"mixing_energy_meV_per_atom": -342.2, "interaction_parameter_eV_per_shared_site": -1.369, "formation_energy_eV_per_atom": -0.334, "density_g_per_cm3": 12.75, "volume_Å3_per_atom": 15.24, "volume_above_vegards_law_percent": -2.6, "mean_lengths_of_the_given_structures_bonds_Å": {"Ti–Ti": 2.89, "Ti–Re": 2.82, "Re–Re": 2.84}}, "ground_state": {"method": "r²SCAN", "program": "dft", "energy_above_hull_meV_per_atom": 142}, "notes_on_the_results": {"notes": ["The cell didn't keep the structure that is given, since the atoms of one kind of site moved 0.41 Å together, its atoms lie 0.37 Å (rms) from their sites and it was strained by 11%, so its values are those of a distorted form.", "Among measured and predicted phases the hull is of TiRe (Imma), and lies 484 meV per atom below the end members in this structure, from which the mixing energy is taken.", "The mixing energy takes the end members on the cell's own k-points, and would be −342.0 meV per atom with them on their usual meshes. In our tests on small cells of metals, the k-points left errors of up to 4 meV per atom in the mixing energy.", "The structure is the supercell's average, in Ti's symmetry, and the atoms lie up to 0.46 Å from its sites. A learned potential took the relaxation's first steps, and DFT finished it.", "The crystal lies 142 meV per atom above another structure of this formula, one built by analogy with a form of TiMo, in space group Imma. That structure has a formation energy of −0.476 eV per atom and 15.2 Å³ per atom, and is listed with 4 atoms in its primitive cell. On its own mesh of k-points, that structure's gap is zero in r²SCAN.", "Another structure of this formula, a measured one (COD 1523516) in space group Pm-3m, lies 93 meV per atom below the crystal."]}, "run_times": {"this_property": ["r²SCAN single point, 8 runs (2 atoms): from 1 s (1,764 k-points, light settings) to 40 s (3,600 k-points) on 4 vCPUs, summing to 1.9 min.", "r²SCAN single point (60 atoms, 120 k-points): 18 min on 16 vCPUs (AMD EPYC).", "r²SCAN relaxation, 4 runs (2 atoms): from 9 s (3,179 k-points, 5 steps) to 38 s (7,406 k-points, 4 steps) on 4 vCPUs, summing to 99 s.", "r²SCAN relaxation (60 atoms, 48 k-points, 6 steps): 44 min on 16 vCPUs (AMD EPYC).", "r²SCAN single point with band energies, 2 runs (2 atoms): 3 s (1,521 k-points, bands at 424 k-points) and 9 s (1,764 k-points, bands at 502 k-points) on 4 vCPUs (AMD EPYC).", "The learned potential PET-MAD, first guess at the structure, which DFT may not use (2 atoms): 13 s on 4 vCPUs (AMD EPYC).", "The learned potential PET-MAD, relaxations of the shaken end members, with the choice of their supercell (60 atoms): 31 s on 4 vCPUs (AMD EPYC).", "icet and the learned potential PET-MAD, search for a special quasirandom structure, and its relaxation to start DFT from (60 atoms): 61 s on 4 vCPUs (AMD EPYC).", "Together these used 17 vCPU-hours.", "Its runs, timed or not, include those on its pure end members."]}}